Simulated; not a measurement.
{"formula": "WB2", "space_group": "P6_3/mmc", "property": "relaxed structure and ground state", "method": {"name": "r²SCAN+rVV10", "program": "dft", "spin_orbit_shift_from": {"band gap": "r²SCAN+rVV10+SOC", "formation energy": "r²SCAN+rVV10+SOC"}, "in_general": "The crystal is relaxed with density functional theory in a plane-wave PAW code, using r²SCAN+rVV10, with spin. That is r²SCAN, a meta-GGA functional, with the nonlocal rVV10 term for dispersion forces. DFT starts from a learned potential's guess (PET-MAD or PET-OMat) where that lies near the starting structure, and from the starting structure too where the guess goes far. A few collinear magnetic orders are tried wherever a moment survives, and the relaxation keeps the starting symmetry unless such an order lowers it. All this is at 0 K, for perfectly ordered crystals, without zero-point energy, spin–orbit coupling or a Hubbard U.", "caveats": ["This compound was long called W₂B₅, but is now known to be W₂B₄."]}, "values": {"volume_Å3_per_atom": 9.09, "density_g_per_cm3": 12.5, "formation_energy_eV_per_atom": -0.341, "cohesive_energy_eV_per_atom": 7.34, "band_gap_eV": 0.0, "formation_energy_with_spin_orbit_eV_per_atom": -0.317, "band_gap_with_spin_orbit_eV": 0.0, "magnetic_order": "none"}, "structure": {"cell": {"a": 3.005, "c": 13.956}, "sites": [["W", "4f", "1/3", "2/3", 0.6354], ["B", "2b", 0, 0, 0.25], ["B", "2c", "1/3", "2/3", 0.25], ["B", "4f", "1/3", "2/3", 0.0233]], "relaxed_in": "r²SCAN+rVV10", "starting_structure": "a calculated one from the Materials Project", "before_relaxation": {"space_group": "P6_3/mmc", "cell": {"a": 3.015, "c": 13.957}, "sites": [["W", "4f", "1/3", "2/3", 0.6356], ["B", "2b", 0, 0, 0.25], ["B", "2c", "1/3", "2/3", 0.25], ["B", "4f", "1/3", "2/3", 0.0233]]}}, "measured": ["Measured at an unlisted temperature: a = 2.983 Å and c = 13.879 Å (Arkiv foer Kemi 30, 115, 1969; COD 1510852). The relaxed volume is 2.0% larger. In the measured cell, the relaxed fractional coordinates put every atom within 0.04 Å of its measured place."], "notes_on_the_results": {"notes": ["Relaxed WB₂: space group P6_3/mmc, 12 atoms in the primitive cell, 9.09 Å³ per atom, 12.50 g/cm³", "Neighbours: W has 10 B (1 at 2.22, 3 at 2.34 and 6 at 2.36 Å) and 7 W (6 at 3.00 and 1 at 3.20 Å). B1 has 3 B at 1.73 Å and 6 W at 2.36 Å. B2 has 3 B at 1.73 Å and 6 W at 2.36 Å. B3 has 3 B at 1.85 Å and 4 W (1 at 2.22 and 3 at 2.34 Å).", "Formation energy: −0.341 eV per atom, from bcc W (space group Im-3m) and α-rhombohedral B (space group R-3m).", "Magnetism: no moments. No lower state came from starting with parallel spins.", "Band gap (r²SCAN+rVV10): none, so it is a metal. The density of states at the Fermi level, averaged over about 0.1 eV, is 0.25 per eV per atom.", "In r²SCAN+rVV10 it is a metal with spin–orbit coupling and without it. The coupling hardly changes the density of states at the Fermi level.", "In r²SCAN+rVV10 the coupling raises the formation energy by 0.024 eV per atom, to −0.317."]}, "run_times": {"this_calculation": ["The learned potential PET-MAD, first guess at the structure, which DFT may not use (12 atoms): 14 s on 4 vCPUs (Intel Xeon).", "r²SCAN+rVV10 single point, 5 runs (12 atoms): from 4 s (432 k-points, light settings) to 7 s (1,024 k-points) on 4 vCPUs (AMD EPYC), summing to 27 s.", "r²SCAN+rVV10 relaxation, 2 runs (12 atoms): 11 s (1,024 k-points, 5 steps) and 14 s (432 k-points, 6 steps) on 16 vCPUs (Intel Xeon).", "r²SCAN+rVV10 single point with band energies (12 atoms, 507 k-points, bands at 174 k-points): 4 s on 16 vCPUs (AMD EPYC).", "r²SCAN+rVV10 single point with density of states (12 atoms, 300 k-points, 2,400-point k-mesh for the density of states): 4 s on 16 vCPUs (AMD EPYC).", "r²SCAN+rVV10+SOC single point with density of states (12 atoms, 300 k-points, 2,400-point k-mesh for the density of states): 15 s on 16 vCPUs (Intel Xeon).", "Together these used 16 vCPU-minutes."]}}